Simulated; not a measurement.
{"formula": "Ag2HgGeSe2S2", "space_group": "Fmm2", "property": "band gap under pressure", "method": {"name": "r²SCAN+rVV10, from cells of slightly less and more volume with the shape and atoms relaxed, at 0 K", "program": "dft", "known_error": "In our tests of r²SCAN on nine mostly stiff crystals without moments, the gap's dE/d ln V was on average 1.0 eV from the measured one and its dE/dP 7 meV per GPa, though a soft crystal's error per GPa can be many times that."}, "notes": ["The remaining notes are on the crystal's structure and ground state.", "The ground state's two gaps alone don't show whether spin–orbit coupling has inverted the bands.", "r²SCAN+rVV10 puts Cu's and Ag's filled d levels too high, so such a compound's gap is typically 0.6 to 1.1 eV too narrow, and can close."], "caution": "Some of these results are doubtful; see the notes after them.", "values": {"gap_slope_with_pressure_meV_per_GPa": 25.8, "gap_slope_with_log_volume_eV": -1.53, "least_direct_gap_slope_with_log_volume_eV": -1.53, "hydrostatic_bulk_modulus_GPa": 59.1}, "structure": {"cell": {"a": 8.002, "b": 8.258, "c": 11.813}, "sites": [["Ag", "8b", 0.25, 0.25, 0], ["Hg", "4a", 0, 0, 0.2386], ["Ge", "4a", 0, 0, 0.731], ["Se", "8c", 0, 0.2259, 0.855], ["S", "8d", 0.2242, 0, 0.6176]], "relaxed_in": "r²SCAN+rVV10", "starting_structure": "a calculated one from the Open Quantum Materials Database"}, "ground_state": {"method": "r²SCAN+rVV10", "program": "dft", "energy_above_hull_meV_per_atom": 26, "band_gap_eV": 0.21, "band_gap_with_spin_orbit_eV": 0.19, "magnetic_order": "none"}, "notes_on_the_results": {"notes": ["With 1% less and more volume (steps of 0.01 in ln V), and the shape and atoms relaxed, the pressure changes by +0.61 and −0.58 GPa, which is a bulk modulus of 59.1 GPa. Each 1% of volume changes a by 0.44%, b by 0.27% and c by 0.29%.", "The r²SCAN+rVV10 gap changes by +16 meV when squeezed and by −15 meV when stretched, so dE/d ln V is −1.53 eV and dE/dP is 25.8 meV per GPa.", "The gap stays direct, so the least direct gap has nearly the same slope.", "Spin–orbit coupling may invert the bands, and these values, which leave it out, could then be far off."]}, "run_times": {"this_property": ["r²SCAN+rVV10 relaxation in a fixed cell, 6 runs (8 atoms, 200 k-points): from 9 s (1 step) to 54 s (4 steps) on 16 vCPUs (AMD EPYC), summing to 3.4 min.", "r²SCAN+rVV10 single point with band energies, 3 runs (8 atoms, 128 k-points, bands at 110 k-points): 8 to 11 s each on 16 vCPUs (AMD EPYC), summing to 28 s.", "Together these used 61 vCPU-minutes."]}}